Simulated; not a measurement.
{"formula": "Zr6TiBi2", "space_group": "P-62m", "property": "relaxed structure and formation energy", "method": {"name": "r²SCAN", "program": "dft", "known_error": "On compounds other than oxides and halides in our tests, it missed measured formation enthalpies by 0.06 eV per atom and volumes by 1.6% on average. Its competing phases and elements may have used any of our builds. Put on one zero, their energies agreed within 0.13 meV per atom in nine of ten, but about one magnetic run in fifty ended in another state."}, "notes": ["A learned potential took the relaxation's first steps, and DFT finished it. No distortion of lower symmetry was looked for, except any that an order of spins or orbitals brings, so the crystal may be unstable against one.", "The values with spin–orbit coupling rest on a further run, with no atom moved. All the others leave it out. In our tests on four compounds of Pb, formation energies lay 0.12 eV per atom below measured enthalpies on average without the coupling, and 0.03 below with it.", "The hull is built from a list of measured and predicted phases of these elements, in the same method. Most of those were relaxed by a learned potential and then loosely by DFT, which in a few left the potential's cell as it was.", "In our tests the cohesive energies of 22 transition metals missed by 0.4 eV per atom on average, and a compound carries its elements' errors in proportion.", "Without spin–orbit coupling, which lowers free atoms of Tl, Pb, Bi and Po, the cohesive energy is too high.", "The states at the Fermi level are averaged over about 0.1 eV.", "A label such as Zr1 counts that element's sites, in the structure's order.", "The formation energy is relative to ω-Zr (lower in r²SCAN than its usual form), ω-Ti (lower in r²SCAN than its usual form) and rhombohedral Bi.", "Our list of phases has no other structure of this formula, so none was compared."], "structure": {"cell": {"a": 7.842, "c": 3.926}, "sites": [["Zr", "3f", 0.3948, 0, 0], ["Zr", "3g", 0.7596, 0, 0.5], ["Ti", "1a", 0, 0, 0], ["Bi", "2d", "1/3", "2/3", 0.5]], "relaxed_in": "r²SCAN", "before_relaxation": {"source": "a calculated one from the Open Quantum Materials Database", "space_group": "P-62m", "cell": {"a": 7.883, "c": 3.89}, "sites": [["Zr", "3f", 0.393, 0, 0], ["Zr", "3g", 0.7584, 0, 0.5], ["Ti", "1a", 0, 0, 0], ["Bi", "2d", "1/3", "2/3", 0.5]]}}, "values": {"formation_energy_eV_per_atom": -0.29, "energy_above_hull_meV_per_atom": 0, "cohesive_energy_eV_per_atom": 5.11, "band_gap_eV": 0.0, "states_at_fermi_level_per_eV_per_atom": 0.51, "unenhanced_sommerfeld_coefficient_mJ_per_K2_per_mol_of_atoms": 1.21, "density_g_per_cm3": 8.05, "volume_Å3_per_atom": 23.23, "magnetic_order": "none", "formation_energy_with_spin_orbit_eV_per_atom": -0.269, "band_gap_with_spin_orbit_eV": 0.0, "states_at_fermi_level_with_spin_orbit_per_eV_per_atom": 0.54, "dimensions_of_bonding": 3, "is_polar": false, "nearest_neighbours_Å": {"Zr–Ti": 2.72, "Zr–Bi": 3.04}, "neighbours": {"Zr1": "1 Ti at 3.10 Å, 4 Bi at 3.11 Å and 6 Zr (4 at 3.34 and 2 at 3.47 Å)", "Zr2": "2 Ti at 2.72 Å (92° apart), 2 Bi at 3.04 Å and 8 Zr (2 at 3.27, 4 at 3.34 and 2 at 3.47 Å)", "Ti": "9 Zr (6 at 2.72 and 3 at 3.10 Å) [tricapped trigonal prism]", "Bi": "9 Zr (3 at 3.04 and 6 at 3.11 Å)"}, "shortest_distances_of_other_pairs_Å": {"Ti–Ti": 3.93, "Bi–Bi": 3.93}, "lowest_mixture_of_other_formulas": [{"formula": "Zr3Bi", "space_group": "I-4", "share_of_atoms": 0.889, "formation_energy_eV_per_atom": -0.324, "structure_is_from": "the Materials Project"}, {"formula": "Ti", "share_of_atoms": 0.111}], "energy_above_that_mixture_meV_per_atom": -2}, "notes_on_the_results": {"notes": ["The relaxed crystal is itself among the listed phases, one from OQMD.", "No lower state came from starting with parallel or opposed spins."]}, "run_times": {"relaxation_and_ground_state": ["The learned potential PET-MAD, first guess at the structure, which DFT may not use (9 atoms): 7 s on 4 vCPUs (AMD EPYC).", "r²SCAN single point, 9 runs (9 atoms): from 14 s (250 k-points, light settings) to 34 s (637 k-points) on 4 vCPUs, summing to 2.9 min.", "r²SCAN single point, 3 runs (18 atoms, spin-polarised, light settings): from 14 s (5×5×5 k-mesh) to 34 s (162 k-points) on 16 vCPUs (AMD EPYC), summing to 82 s.", "r²SCAN relaxation (9 atoms, 250 k-points, 5 steps): 35 s on 4 vCPUs (AMD EPYC).", "r²SCAN single point with band energies (9 atoms, 250 k-points, bands at 128 k-points): 15 s on 16 vCPUs (AMD EPYC).", "r²SCAN single point with density of states (9 atoms, 128 k-points, 1,024-point k-mesh for the density of states): 22 s on 4 vCPUs (AMD EPYC).", "r²SCAN+SOC single point with density of states (9 atoms, 128 k-points, 1,024-point k-mesh for the density of states): 34 s on 16 vCPUs (AMD EPYC).", "Together these used 51 vCPU-minutes."]}}